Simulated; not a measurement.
{"formula": "CaNiRuAs2", "space_group": "I-4m2", "property": "electric field gradients and quadrupole couplings", "method": {"name": "r²SCAN", "program": "our DFT code", "known_error": "In our tests on 74 crystals, none a known magnet or with a U, 83 quadrupole couplings lay typically 10% from the measured ones, but small ones can be far off, and in four salts with nearly degenerate d orbitals Fe's Mössbauer splittings were mostly 1.6 to 3 times too large."}, "notes": ["The gradients are for atoms at rest. Vzz is the tensor's principal value of largest size. A coupling is the size of eQVzz/h, for the isotope's tabulated quadrupole moment Q (Stone, IAEA, INDC(NDS)-0833, 2021).", "The gradient at Ni is less sure than the known error says. In our repeats of gradients over 0.3 × 10²¹ V/m² that passed our other checks, our DFT code's and VASP's sizes differed by over a quarter at 17 of 48 sites of Ni and 12 of 44 of Ir, against 4% of all others.", "The gradients are those of the magnetic state, whose order, uneven filling of the orbitals or slight distortion can give a site a gradient or an asymmetry that the structure's symmetry forbids. Where it makes a site's atoms differ, the largest is given. An NQR line leaves out the hyperfine field of that order, which would split it."], "caution": "Some of these results are doubtful; see the notes after them.", "values": {"sites": {"Ca": {"Vzz_1e21_V_per_m2": -0.51, "asymmetry": 0.0, "isotope": "43Ca", "quadrupole_coupling_size_MHz": 0.499, "highest_NQR_line_MHz": 0.107}, "Ni": {"Vzz_1e21_V_per_m2": 0.69, "asymmetry": 0.0, "isotope": "61Ni", "quadrupole_coupling_size_MHz": 2.7, "highest_NQR_line_MHz": 1.35}, "Ru": {"Vzz_1e21_V_per_m2": -0.21, "asymmetry": 0.0, "isotope": "101Ru", "quadrupole_coupling_size_MHz": 2.37, "highest_NQR_line_MHz": 0.712}, "As": {"Vzz_1e21_V_per_m2": -3.25, "asymmetry": 0.35, "Vzz_axis": "at right angles to c", "isotope": "75As", "quadrupole_coupling_size_MHz": 24.4, "highest_NQR_line_MHz": 12.5}}}, "structure": {"cell": {"a": 3.924, "c": 11.61}, "sites": [["Ca", "2a", 0, 0, 0], ["Ni", "2c", 0, 0.5, 0.25], ["Ru", "2d", 0, 0.5, 0.75], ["As", "4e", 0, 0, 0.3675]], "relaxed_in": "r²SCAN", "starting_structure": "a calculated one from the Alexandria database"}, "ground_state": {"method": "r²SCAN", "program": "our DFT code", "energy_above_hull_meV_per_atom": 70, "magnetic_order": "ferromagnetic", "kind_of_order_is_decided_in_this_method": false}, "notes_on_the_results": {"notes": ["By Löwdin's projections, As's p orbital along the axis of Vzz holds 1.24 electrons, and the two across it 1.25 each on average. These counts move charge from anions to cations, so they compare only between sites with like neighbours, and to about 0.03 electron. In our tests an imbalance of under 0.2 electron followed the gradient poorly.", "At Ca, Ni and Ru, a coarser mesh of k-points may change the gradient by up to a quarter, or by 0.04 × 10²¹ V/m² where it is small.", "The remaining notes are on the crystal's structure and ground state.", "The magnetic order is undecided, since the lowest states are too close to rank with confidence. DFT often gives a metal weak moments that the real one lacks, so this one's may not be real."]}, "run_times": {"this_property": ["Our DFT code, r²SCAN single point with electric field gradients (5 atoms, 4,608 k-points, spin-polarised): 1.7 min on 16 vCPUs (Intel Xeon).", "Our DFT code, r²SCAN single point with electric field gradients (5 atoms, 2,048 k-points, spin-polarised): 2.4 min on 4 vCPUs (Intel Xeon).", "Our DFT code, r²SCAN single point (5 atoms, 972 k-points, spin-polarised): 76 s on 4 vCPUs (Intel Xeon).", "Together these used 42 vCPU-minutes."]}}